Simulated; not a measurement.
{"material": "amorphous Ga₆₅In₂₇Zn₈ oxide", "nominal_atomic_percent": {"Ga": 26.42, "In": 10.98, "O": 59.35, "Zn": 3.25}, "how_its_cells_were_made": "The learned potential PET-MAD-S 1.6 cooled 6 melts of about 101 atoms (starting temperature 2900 to 3600 K) at 65 to 79 K/ps, with its pressure corrected to DFT's, to 45% of their starting temperature, and then to 300 K in a few ps. VASP, in r²SCAN+rVV10 without spin, then relaxed each glass's atoms and volume at 0 K. Springs kept the hot anions from pairing. So fast a quench leaves more disorder than a real glass has, and the composition may really crystallise or unmix.", "cells": 6, "density": {"method": "The volume that VASP's r²SCAN+rVV10 gave after the learned potential's quench.", "known_error": "It was 4% from the measured density (root mean square) in 45 oxide glasses and dense films.", "g_per_cm3": 5.82}, "thermal_conductivity": {"method": "Calculated by the harmonic theory of Allen and Feldman, in r²SCAN+rVV10 without spin, by our plane-wave PAW DFT code. That relaxed each cell's atoms again at its volume, to 0.003 eV/Å, and found its force constants by perturbation theory, at 500 eV and Γ. They were interpolated to 4×4×4 wavevectors, with the long-ranged forces of the Born charges. A mode's diffusivity sums its couplings to the others by the heat flux, and we gave that sum's delta function a Gaussian's standard deviation of 1 to 1.1 meV, which is four spacings of the lower half of the modes. The modes have Bose–Einstein statistics, and the structure is frozen at every temperature. Anharmonicity, the long free paths of sound waves, any electrons' heat and a film's interfaces are left out.", "known_error": "It usually reads low, and it failed its check on films. For about 55 bulk oxide glasses at room temperature, it gave a median 0.8 of the measured value, and 0.65 to 1.1 for eight in ten. About a quarter of those were measured as diffusivities, which we multiplied by our own heat capacities. For 19 oxide and nitride films the median was 0.8 too, but that range was 0.5 to 1.6, and it predicted the changes between one laboratory's films no better than assuming none. In–Zn and In–Ga–Zn oxides read 0.45 to 0.75, and no oxide of Hf or Zr could be checked. Other temperatures are nearly unchecked, and the cold values can be much lower still, as Si₃N₄'s was at 100 K.", "numerical_tests": "In tests on three to fourteen oxide cells each, other k-points, a higher cutoff or HSE06 moved the value at 300 K by under 2%. Twice the atoms moved Al₂O₃'s by 2%, and SiO₂'s by −1 ± 8%. VASP's force constants, with our own sum, agreed within 3% in two cells.", "cautions": ["Some of these results are doubtful; see the notes after them."], "at_300_k_w_per_m_k": 0.839, "its_standard_error_over_the_cells": 0.01, "by_cell_at_300_k_w_per_m_k": {"1": 0.782, "2": 0.83, "3": 0.862, "4": 0.819, "5": 0.863, "6": 0.876}, "thermal_diffusivity_at_300_k_mm2_per_s": 0.324, "by_temperature_w_per_m_k": {"100 K": 0.47, "150 K": 0.62, "200 K": 0.721, "250 K": 0.79, "300 K": 0.839, "400 K": 0.898, "500 K": 0.93, "600 K": 0.95}, "notes_on_the_results": {"cautions": ["In cell 3, some interpolated modes away from Γ are imaginary, and are left out."]}}, "minimum_thermal_conductivity": {"method": "Cahill and Pohl's formula, for comparison, with the speeds of sound from Voigt's averages of VASP's r²SCAN+rVV10 elastic constants. For those a learned potential proposed how the ions follow a strain.", "known_error": "For about 75 oxides and nitrides, the value at 300 K was a median 1.0 times the measured one, and 0.7 to 1.6 for eight in ten. Such cells' Young's moduli average about a fifth under the measured ones, so the speeds are probably a tenth low.", "longitudinal_and_transverse_speeds_km_per_s": [5.25, 2.69], "at_300_k_w_per_m_k": 0.99, "at_high_temperature_w_per_m_k": 1.1}, "thermodynamics": {"method": "Our harmonic sums over the same r²SCAN+rVV10 modes of our DFT code, at constant volume.", "known_error": "They weren't checked against measurements. They leave out anharmonicity, expansion, the glass transition and the configurational entropy.", "heat_capacity_j_per_g_k": {"100 K": 0.191, "150 K": 0.282, "200 K": 0.353, "250 K": 0.406, "300 K": 0.445, "400 K": 0.495, "500 K": 0.523, "600 K": 0.54}, "vibrational_entropy_at_300_k_j_per_k_and_mole_of_atoms": 20.4, "zero_point_energy_mev_per_atom": 67.2}, "vibrations": {"method": "Our sums over the same harmonic r²SCAN+rVV10 modes and Allen–Feldman diffusivities of our DFT code, with the cells pooled. A participation ratio is 1 where all atoms share a mode's energy equally.", "known_error": "They weren't checked against measurements. In four cells of various glasses, VASP's wavenumbers agreed within about 5 cm⁻¹ (root mean square). So small a cell describes the lowest band poorly, and overstates a localised mode's participation ratio.", "columns": ["per cent of the modes", "their mean diffusivity in mm²/s", "per cent of the conductivity at 300 K", "their mean participation ratio at Γ", "per cent of the infrared intensity at Γ, by the Born charges of every cell"], "by_wavenumber_per_cm": {"0 to 50": [1.6, 0.957, 6.1, 0.17, 0.3], "50 to 100": [7.7, 0.504, 15.5, 0.28, 1.2], "100 to 150": [11.0, 0.438, 19.0, 0.33, 2.3], "150 to 200": [10.0, 0.398, 15.2, 0.39, 3.2], "200 to 250": [9.0, 0.334, 11.1, 0.41, 5.7], "250 to 300": [7.8, 0.265, 7.3, 0.4, 6.5], "300 to 350": [7.3, 0.23, 5.6, 0.37, 7.9], "350 to 400": [5.5, 0.198, 3.4, 0.28, 9.8], "400 to 450": [5.1, 0.197, 2.9, 0.22, 10.8], "450 to 500": [5.1, 0.229, 3.2, 0.25, 13.3], "500 to 550": [5.8, 0.228, 3.3, 0.24, 12.3], "550 to 600": [5.6, 0.211, 2.7, 0.23, 8.3], "600 to 650": [5.5, 0.193, 2.1, 0.21, 7.1], "650 to 700": [5.2, 0.165, 1.6, 0.17, 5.1], "700 to 750": [4.2, 0.13, 0.9, 0.12, 3.1], "750 to 800": [2.4, 0.056, 0.2, 0.05, 2.0], "800 to 850": [1.0, 0.019, 0.0, 0.03, 0.6], "850 to 900": [0.1, 0.019, 0.0, 0.01, 0.2], "900 to 950": [0.1, 0.04, 0.0, 0.01, 0.1]}}, "dielectric_response": {"method": "Perturbation theory in r²SCAN+rVV10 by our DFT code, on a shifted 2×2×2 mesh, with the ions' part from the harmonic modes at Γ. One soft mode can dominate that part in a cell, so these are medians over every cell.", "known_error": "These weren't themselves checked against measurements. In 356 oxide cells both constants were a median 2% above those of a method in VASP, whose static constant erred by about 25% against measured oxides. That one was 1.6 to 1.8 times too high for five of nine films with much La or Zr, and only 0.4 to 0.6 of the four highest measured constants, those of Nb₂O₅, SrTa₂O₆, LaLuO₃ and a bismuth borate.", "electronic_dielectric_constant": 3.89, "static_dielectric_constant": 14.6, "mean_born_charges_e": {"Ga": 2.95, "In": 3.27, "O": -2.04, "Zn": 2.16}}, "run_times": ["r²SCAN+rVV10 relaxation, perturbation theory with a field and Allen–Feldman sums in our DFT code, 6 runs (98 to 103 atoms): 567 to 755 s each on 16 vCPUs (AMD EPYC)."]}